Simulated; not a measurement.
{"formula": "Sc3RhPdGa3Ge", "space_group": "P-6", "property": "plasma frequency and Fermi velocity", "method": {"name": "r²SCAN", "program": "The DFT code and BoltzTraP2 26.3.1", "known_error": "In our tests on 28 metals, its plasma frequencies missed the measured ones by 13% in the median and were mostly too high, most of all in the magnets Fe and FeSn, at 1.7 and 2.6 times the measured."}, "notes": ["BoltzTraP2 interpolated the bands from 162 irreducible k-points. The sums over the Fermi surface are at 300 K, without spin–orbit coupling. The plasma frequency is Drude's, unscreened. All electrons are taken to have one mean free path λ, which isn't calculated. Correlations that make electrons heavier are left out."], "values": {"plasma_frequency_eV": 3.33, "rms_fermi_velocity_1e5_m_per_s": 4.12, "resistivity_times_mean_free_path_1e-16_ohm_m2": 18.8, "lowest_plasma_frequency_eV": 2.62, "highest_plasma_frequency_eV": 4.43, "resistivity_times_mean_free_path_along_best_axis_1e-16_ohm_m2": 10.2, "resistivity_times_mean_free_path_along_worst_axis_1e-16_ohm_m2": 32.1}, "structure": {"cell": {"a": 6.863, "c": 3.824}, "sites": [["Sc", "3j", 0.0018, 0.4101, 0], ["Rh", "1a", 0, 0, 0], ["Pd", "1d", "1/3", "2/3", 0.5], ["Ga", "3k", 0.0126, 0.7572, 0.5], ["Ge", "1f", "2/3", "1/3", 0.5]], "relaxed_in": "r²SCAN", "starting_structure": "a calculated one from the Open Quantum Materials Database"}, "ground_state": {"method": "r²SCAN", "program": "dft", "energy_above_hull_meV_per_atom": 14, "magnetic_order": "none"}, "notes_on_the_results": {"notes": ["The plasma frequency is 2.62 eV in the ab plane and 4.43 along c, with a root mean square of 3.33. On their own k-mesh, these sums have 0.43 states per eV and atom at the Fermi level.", "The resistivity times λ is 32.1 × 10⁻¹⁶ Ω m² in the ab plane and 10.2 along c, with a harmonic mean of 18.8."]}, "run_times": {"this_property": ["r²SCAN single point with band energies (9 atoms, 360 k-points, bands at 63 k-points): 26 s on 4 vCPUs (AMD EPYC).", "r²SCAN single point with band energies, 2 runs (9 atoms, 360 k-points): 15 s (bands at 162 k-points) and 27 s (bands at 320 k-points) on 16 vCPUs (AMD EPYC).", "BoltzTraP2, band interpolation and Boltzmann transport, 2 runs (9 atoms, 4 bands): 4 s (63 irreducible k-points) and 4 s (162 irreducible k-points) on 4 vCPUs (AMD EPYC).", "Together these used 13 vCPU-minutes."]}}